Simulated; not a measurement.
{"formula": "Tl2PbRh2O6", "space_group": "C2/m", "property": "refractive index and optical absorption", "method": {"name": "r²SCAN by independent particles, moved to HSE06's gap, without excitons, local fields, phonons or spin–orbit coupling", "program": "dft", "known_error": "In our tests on 54 crystals with direct gaps over 1.2 eV, it missed the refractive index measured below the gap by 3% on average, while Abbe numbers were about a quarter too high, and absorption near the edge was often only half the measured."}, "notes": ["If p, d or f levels of Tl and Pb form a band edge, spin–orbit coupling mixes them, which can brighten a weak or forbidden transition, though not one that parity forbids, and can shrink the spread between polarisations.", "The onsets share the error of HSE06's gap. In our tests on 13 compounds of Ru, Rh or Os without moments, to which it gave under 2.3 eV, HSE06's gap was always wider than the measured one, by 0.35 eV on average.", "Coordinates of k are in the reciprocal axes of the conventional cell."], "caution": "The crystal's structure or ground state is in some doubt; see the notes after the results.", "structure": {"cell": {"a": 5.555, "b": 9.674, "c": 6.638, "beta": 107.3}, "sites": [["Tl", "4g", 0, 0.169, 0], ["Pb", "2c", 0, 0, 0.5], ["Rh", "4h", 0, 0.3341, 0.5], ["O", "4i", 0.3012, 0, 0.3391], ["O", "8j", 0.2353, 0.1792, 0.6622]], "relaxed_in": "r²SCAN", "starting_structure": "a calculated one from the Alexandria database"}, "values": {"refractive_index_at_long_wavelengths": 2.89, "electronic_permittivity": 8.35, "refractive_index_at_589_nm": 3.93, "refractive_index_at_589_nm_by_polarisation": {"nearly perpendicular to the ab plane": 2.96, "along b": 3.98, "at 5° from a": 4.67}, "birefringence_at_long_wavelengths": 0.555, "birefringence_at_589_nm": 1.704, "abbe_number": null, "onset_of_direct_absorption_at_1_per_μm_eV": 1.97, "onset_above_band_gap_eV": 0.18, "onset_of_direct_absorption_at_10_per_μm_eV": 2.16, "direct_absorption_at_589_nm_per_μm": 3.1, "efficiency_of_an_ideal_solar_cell_0.5_μm_thick_by_direct_absorption_percent": 22.2}, "ground_state": {"method": "r²SCAN", "program": "dft", "energy_above_hull_meV_per_atom": 53, "magnetic_order": "none"}, "notes_on_the_results": {"notes": ["Every transition is moved up by 0.82 eV, which makes the least direct gap 1.80 eV, as in HSE06. That is also its band gap, to within 0.02 eV.", "The transition across r²SCAN's least direct gap, at a point near k = (0.58, 0, −0.04), is weak: its Kane energy 2|p|²/m is 0.02 eV, as a mean over polarisations. The first transition at that point whose mean Kane energy is 1 eV or more lies 2.04 eV higher.", "Some polarisation reaches 1 per μm at 1.88 eV, and at 2.04 eV all of them do, a spread of 0.16 eV. The first polarisation lies at 18° from c and the last at 43° from a, 82° apart.", "Up to 9 eV, the mean ε₂, smoothed by 0.1 eV, has peaks of 8.8 at 2.5 eV, 10 at 3.0 eV and 8.5 at 6.0 eV.", "Light of 589 nm lies above the direct gap, so the index there is the real part of a complex one, which we haven't tested and which can change fast with the wavelength. The mean index doesn't rise from 656 nm to 486, where it is 3.46 and 3.38, so it has no Abbe number.", "Sunlight (AM1.5G) offers 19.8 mA/cm² above the band gap of 1.79 eV, of which a film 500 nm thick on a mirror, with no reflection at its front, absorbs 16.2. With only the radiative loss of a perfect absorber with that gap, a film's efficiency would be 22.2%.", "Spin–orbit coupling, which is left out, narrows the band gap by 0.10 eV, but hardly changes the least direct one.", "The remaining notes are on the crystal's structure and ground state.", "In our tests on compounds of Rh, Ir, Pd, Pt or Au with oxygen or a halogen, so narrow a gap in r²SCAN was typically 45 to 65% narrower than HSE06's, which may itself be too wide."]}, "run_times": {"this_property": ["HSE06 single point with band energies (11 atoms, 100 k-points, bands at 10 k-points): 46 s on 16 vCPUs (Intel Xeon).", "r²SCAN single point with independent-particle optics (11 atoms, 245 k-points, 101 bands, k·p interpolation between the k-points): 90 s on 4 vCPUs (Intel Xeon).", "r²SCAN single point with independent-particle optics (11 atoms, 245 k-points, 1 k-point for the optics, 25 empty bands): 34 s on 4 vCPUs (Intel Xeon).", "Together these used 21 vCPU-minutes."]}}